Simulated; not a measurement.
{"film": "amorphous In–Ga–Zn oxide (In:Ga:Zn = 10:1:1)", "defect": "one N in place of an O", "series": "N atoms in place of O in amorphous In–Ga–Zn oxide (In:Ga:Zn = 10:1:1), from site to site", "method": "Plane-wave PAW DFT in our DFT code, at the one k-point (¼, ¼, ¼) and at the film's own fixed lattice. r²SCAN found the structures, with the middle of a smooth cutoff at 330 eV in the searches and then at 540 eV. HSE06, DD-PBE0 and HISS are single points at those structures, at 510 eV. DD-PBE0 has 1/ε∞ = 0.25 of exact exchange, by the film's calculated ε∞, and HISS is a double range-separated hybrid. An even number of electrons was relaxed without spin, and then tested for a lower magnetic state in r²SCAN, but not in the hybrids. \"HSE06, relaxed\" is no single point, but has each structure converged again in HSE06. At each charge DFT relaxed starting structures about the site. Where a first round of those gave a form of the wanted sort, with an even number of electrons, a learned potential proposed more. The lowest form of that sort was taken, which needn't be the lowest in the cell. Where hops were searched, it then settled, step by step, into any lower minimum that it reaches with its charge kept, either over less than 0.2 eV or, if that minimum is no hop away, by a way no higher than its lowest hop. The film wasn't annealed about it. At −1 it's the ion N³⁻ at the chosen O's site, or within 2.5 Å of it. At 0 that N has one hole, and at +1 it's bonded to a neighbouring O, wherever the two then lie. A lone N with two holes, or one that is bonded to several O, wasn't searched. A single hole counts as trapped if two atoms have at least 0.45 of its spin in r²SCAN, by Hirshfeld's moments. r²SCAN tends to spread a hole, and to distort the film too little about it. It may find none where a hybrid would, and the hybrids' single points may bind one too weakly. That, or a missed form, would make the correlation energy U too low. A formation energy has the Fermi level at the same method's conduction edge, counts N from ½N₂ and O from ½O₂ at rest, and has Kumagai and Oba's correction for a charge's images. A level (q/q′) is the Fermi level at which those charges' lowest forms tie. Unless they say otherwise, levels are counted from the same method's conduction edge in the perfect cell, with its atoms at rest, so a positive one is in the band. The valence edge is that cell's highest filled level, and a level under it means that the holes would rather be in the band. Two charges' forms may lie at different places, and what is calculated from both then includes the energy of that move. The edges are from a 2×2×2 mesh through Γ. Electrons that spread over more than a quarter of the atoms are the band's, and give no value. Atoms' charges and spins, lengths and harmonic wavenumbers are r²SCAN's, the last with all but the defect's own atoms held. A free energy adds the ideal gases, those atoms' modes and an O₂'s spin states, less the chosen O's three modes for each O of the film that those atoms include or replace, and no other change in the film's vibrations or edges. To see whether the glass itself had relaxed, each of r²SCAN's forms was undone and relaxed, which can miss a gain. A form one hop away wasn't, and may include one. It's the end of a hop that was recorded, and others may end lower. In, Ga and Zn count as bonded to O, F or N within 2.65, 2.35 and 2.5 Å, and to Cl within 0.35 more. Two anions are bonded within 2.1 Å, or 2.3 with Cl. A metal's count of O leaves out an added O₂. Its bond to O is broken or made if it passes that length by 0.15 Å on both sides. Coordinates are in Å from the middle of the defect's anions, or from the O that has most of a lone hole, as are a form's distances to the chosen site and to other forms. The film's change leaves out any atom that is added or taken out, with its bonds.", "film's_making": "The film is modelled by 7 cubic, periodic and stoichiometric cells of 177 atoms, with no surface and no hydrogen of their own. A learned potential cooled each from a melt, at 30 K/ps from 1,900 to 700 K, at no pressure. Most compositions were cooled more slowly, but those like this one then tend to crystallise. 1 more of this film's cells was dropped for beginning to crystallise. r²SCAN relaxed the cells to zero pressure, though a cube keeps a shear stress of about 1 GPa, and aged them: it put a vacancy (neutral, and +2) or a proton at each O, or a hydride beside each metal atom, relaxed, undid that and relaxed again, and kept any form that was over 0.04 eV lower with no O–O or metal–metal bond. A wider search can still find lower ones. A sputtered or ALD film isn't made so, and its structure may differ.", "known_errors": "At 30 sites of ten such defects in three compositions, r²SCAN's search was repeated with up to twice the starts and other random shakes. Of their 55 forms, 51 kept their energy within 0.05 eV. The other four differed by 0.3 to 0.5 eV (20 to 35% of r²SCAN's mean gap), two each way, so a search can miss a lower form. In cells four times as large, relaxed again in r²SCAN at the lower cutoff and with no new search, 55 formation energies moved by 0.13 eV, and 39 levels by 0.12 (root mean squares; both about 9% of that gap). Those of charged added O, of two holes and of two trapped electrons moved by up to 0.5. At the same structures, 16 r²SCAN levels differed in VASP by 0.04 eV, and 47 formation energies by 0.08 (root mean squares; 3 and 6% of that gap). From each method's conduction edge, 27 two-electron levels of added O, and of N, F or Cl in an O's place, lay on average 0.60 eV higher in r²SCAN than in the RPA with G₀W₀'s edge, and 0.42 higher in HSE06 (20 and 14% of G₀W₀'s gap). DD-PBE0's and HISS's differed from the RPA's by 2 and 4% of it (root mean squares).", "lab_check": "No energy or level of this defect in an amorphous film was compared with a measurement, so those and their trends with composition are unchecked. In crystals, the enthalpies of making Zn₃N₂, GaN and InN from their metals' oxides and N₂, with O₂ given off, were compared with measured ones, at 298 K and with r²SCAN's harmonic modes. HSE06's were 8% too low (0.39 eV for each N; a root mean square), which misses our bar of 0.2 eV, DD-PBE0's 8%, r²SCAN's 6% and HISS's 3%. HSE06's changes between metals were off by 22% of the measured changes, within our bar of 50%. In crystalline ZnO, the (0/−1) level's depth under the conduction edge was compared with a measured optical threshold. HSE06's was 45% too shallow (0.95 eV), which misses our bar of 0.3 eV, r²SCAN's 72%, DD-PBE0's 30% and HISS's 27%, though a threshold can overstate a level's depth. There HSE06 puts most of the neutral form's hole on N, as is observed. The level's change between oxides is unchecked. HSE06's gap of amorphous InGaZnO₄ is 21% under measured ones, and DD-PBE0's and HISS's are 8 to 9% over.", "cell": {"atoms": "In60 Ga6 Zn6 O105", "side_Å": 13.24, "film's_density_g/cm³": 6.57}, "site": "cell 3, site 87 (In4), an O that was chosen at random, apart from its cell's others", "that_O_in_the_perfect_film": {"its_metals_(and_how_many_O_each_has)": "In at 2.11 Å (5 O), In at 2.18 Å (6 O), In at 2.20 Å (5 O), In at 2.44 Å (7 O)", "Bader_charge_e": -1.3, "electron's_potential_energy_over_the_mean_at_O_eV": 0.02, "atoms_within_3.5_Å_of_it_xyz": "O 0.00 0.00 0.00; In 1.27 0.14 -1.68; In 0.91 0.30 1.97; In -1.55 -1.14 -1.06; In -0.99 2.20 -0.38; O 0.19 2.25 1.50; O -2.27 0.76 -1.63; O -0.30 -0.71 -2.80; O 0.19 1.92 -2.32; O 1.68 -2.17 -1.32; O 2.20 -1.54 1.59; O -2.94 -1.21 0.48; Ga 1.65 -2.89 0.39; O 2.85 1.18 1.38; O -0.38 -0.82 3.26"}, "cell's_gap_eV": {"r²SCAN": 0.88, "HSE06": 1.93, "DD-PBE0": 2.62, "HISS": 2.84, "HSE06, relaxed": 2.02}, "calculated_static_permittivity_in_the_correction": 14.6, "charges": [{"charge": "+1", "starting_structures": "42", "it_is": "N bonded to an O", "bonds": ["O–N at 1.467 Å"], "its_anions": [{"atom": "O", "its_metals_(and_how_many_O_each_has)": "In at 2.14 Å (6 O), In at 2.22 Å (6 O)", "Bader_charge_e": -0.89}, {"atom": "N", "its_metals_(and_how_many_O_each_has)": "In at 2.14 Å (4 O), In at 2.16 Å (5 O), In at 2.23 Å (5 O)", "Bader_charge_e": -0.83}], "from_the_chosen_site_Å": 0.55, "film's_change": {"furthest_move": "O by 2.33 Å", "move_over_0.5_Å": "6 O and 2 In", "bonds_broken": "4 In–O and 1 Ga–O", "bonds_made": "7 In–O"}, "atoms_within_3.5_Å_xyz": "O -0.34 -0.65 0.03; N 0.34 0.65 -0.03; In 1.44 0.47 -1.86; In 1.28 0.86 1.91; In -1.76 -0.99 -1.53; In -0.83 2.53 -0.28; In -1.32 -1.71 1.72; O -2.49 0.94 -1.08; O -0.33 -0.19 -2.92; O 1.93 -1.77 -1.50; Ga 1.91 -2.39 0.26; O 2.54 -1.07 1.42; O -0.05 -0.40 3.09; O 0.47 2.83 1.54; O 0.35 -3.14 0.88; O -2.39 -2.53 0.13", "its_own_atoms'_wavenumbers_cm⁻¹": [872, 621, 507, 458, 358, 252], "highest_filled_Kohn–Sham_level,_where_it's_over_the_valence_edge_and_lies_at_the_defect,_from_the_conduction_edge_eV": {"r²SCAN": -0.39, "HSE06": -1.27, "DD-PBE0": -1.96, "HISS": -2.11, "HSE06, relaxed": -1.32}, "formation_energy_eV": {"r²SCAN": 4.46, "HSE06": 4.49, "DD-PBE0": 4.8, "HISS": 5.04, "HSE06, relaxed": 4.56}, "of_which_the_images'_correction_in_r²SCAN_eV": 0.04, "to_add_for_a_free_energy_eV": {"against": "1 bar of N₂ and 0.2 bar of O₂"}}, {"charge": "0", "starting_structures": "8, of which 2 shared their charge with a band, or had no bond to hold it", "its_anions": [{"atom": "N", "its_metals_(and_how_many_O_each_has)": "In at 2.14 Å (4 O), In at 2.15 Å (5 O), In at 2.18 Å (4 O)", "Bader_charge_e": -1.14, "spin": 0.77}], "atoms_with_at_least_0.1_of_the_hole's_spin": [{"atom": "N", "its_metals_(and_how_many_O_each_has)": "In at 2.14 Å (4 O), In at 2.15 Å (5 O), In at 2.18 Å (4 O)", "Bader_charge_e": -1.14, "spin": 0.77, "is_the_defect's_own_atom": true}], "from_the_chosen_site_Å": 0.3, "film's_change": {"furthest_move": "O by 0.19 Å"}, "atoms_within_3.5_Å_xyz": "N 0.00 0.00 0.00; In 1.16 0.54 -1.72; In 0.77 0.49 1.94; In -1.64 -0.89 -1.11; O -0.03 2.41 1.32; O 1.54 -1.94 -1.38; In -1.22 2.59 -0.52; O 2.10 -1.35 1.56; O -0.39 -0.41 -2.89; Ga 1.50 -2.66 0.33; O -2.40 1.02 -1.66; O -0.03 2.24 -2.39; O -3.14 -0.99 0.36; O 2.72 1.39 1.33; O -0.53 -0.60 3.24; O -0.14 -3.37 0.73", "formation_energy_eV": {"r²SCAN": 4.69, "HSE06": 4.66, "DD-PBE0": 4.66, "HISS": 4.67, "HSE06, relaxed": 4.66}}, {"charge": "−1", "starting_structures": "25", "it_is": "a nitride ion", "its_anions": [{"atom": "N", "its_metals_(and_how_many_O_each_has)": "In at 2.10 Å (4 O), In at 2.15 Å (4 O), In at 2.16 Å (5 O), In at 2.21 Å (5 O)", "Bader_charge_e": -1.51}], "from_the_chosen_site_Å": 0.21, "film's_change": {"furthest_move": "O by 0.52 Å", "move_over_0.5_Å": "1 O", "bonds_broken": "1 In–O", "bonds_made": "1 In–O"}, "atoms_within_3.5_Å_xyz": "N 0.00 0.00 0.00; In 1.29 0.01 -1.66; In -1.43 -1.28 -0.96; In 0.87 0.14 1.97; In -1.02 1.94 -0.24; O 0.21 2.18 1.66; O -2.26 0.52 -1.72; O -0.25 -0.96 -2.82; O 1.70 -2.38 -1.30; O 2.21 -1.76 1.62; O 0.36 1.66 -2.81; O 2.86 0.98 1.41; O -3.00 -1.42 0.44; O -0.42 -1.01 3.25; Zn 1.78 2.87 0.69; O -2.56 1.92 1.40", "its_own_atoms'_wavenumbers_cm⁻¹": [661, 520, 448], "highest_filled_Kohn–Sham_level,_where_it's_over_the_valence_edge_and_lies_at_the_defect,_from_the_conduction_edge_eV": {"HSE06": -1.39, "DD-PBE0": -2.07, "HISS": -2.19, "HSE06, relaxed": -1.47}, "formation_energy_eV": {"r²SCAN": 4.49, "HSE06": 4.26, "DD-PBE0": 3.97, "HISS": 4.05, "HSE06, relaxed": 4.23}, "of_which_the_images'_correction_in_r²SCAN_eV": 0.09, "to_add_for_a_free_energy_eV": {"against": "1 bar of N₂ and 0.2 bar of O₂"}}], "between_the_charges'_forms_in_r²SCAN_Å": {"+1 and 0": 0.5, "+1 and −1": 0.7, "0 and −1": 0.5}, "levels_from_the_conduction_edge_eV": {"(+1/−1)": {"r²SCAN": 0.02, "HSE06": -0.12, "DD-PBE0": -0.42, "HISS": -0.5, "HSE06, relaxed": -0.16}, "(+1/0)": {"r²SCAN": 0.23, "HSE06": 0.17, "DD-PBE0": -0.14, "HISS": -0.37, "HSE06, relaxed": 0.11}, "(0/−1)": {"r²SCAN": -0.2, "HSE06": -0.4, "DD-PBE0": -0.69, "HISS": -0.62, "HSE06, relaxed": -0.44}}, "those_levels_over_the_valence_edge_eV": {"(+1/−1)": {"r²SCAN": 0.9, "HSE06": 1.82, "DD-PBE0": 2.2, "HISS": 2.35, "HSE06, relaxed": 1.86}, "(+1/0)": {"r²SCAN": 1.12, "HSE06": 2.1, "DD-PBE0": 2.48, "HISS": 2.47, "HSE06, relaxed": 2.13}, "(0/−1)": {"r²SCAN": 0.68, "HSE06": 1.53, "DD-PBE0": 1.93, "HISS": 2.22, "HSE06, relaxed": 1.58}}, "correlation_energy_U,_the_second_electron's_level_less_the_first's_eV": {"r²SCAN": -0.44, "HSE06": -0.57, "DD-PBE0": -0.55, "HISS": -0.26, "HSE06, relaxed": -0.54}, "stablest_of_these_charges_at_the_conduction_edge,_before_any_hop": {"r²SCAN": "+1", "HSE06": "−1", "DD-PBE0": "−1", "HISS": "−1", "HSE06, relaxed": "−1"}, "those_methods_agree_on_it": false, "formation_energy_of_this_site's_bare_vacancy,_before_any_settling_elsewhere,_by_charge_eV": {"+2": {"r²SCAN": 2.52, "HSE06": 2.61, "DD-PBE0": 3.23, "HISS": 3.65}, "0": {"r²SCAN": 3.44, "HSE06": 3.22, "DD-PBE0": 3.27, "HISS": 3.71, "HSE06, relaxed": 3.2}}, "energy_of_filling_it_from_½N₂,_with_electrons_at_the_conduction_edge_eV": {"from charge 0 to −1": {"r²SCAN": 1.06, "HSE06": 1.04, "DD-PBE0": 0.7, "HISS": 0.34, "HSE06, relaxed": 1.02}, "from charge +2 to −1": {"r²SCAN": 1.97, "HSE06": 1.65, "DD-PBE0": 0.74, "HISS": 0.4}}, "note_on_the_runs": "A run of rough relaxations has up to four, with the time of all and the steps of the longest.", "run_times": ["rough r²SCAN relaxations of a search, in our DFT code, 36 runs (177 atoms): 96 to 1,576 s each on 4 vCPUs (AMD EPYC, Intel Xeon).", "relaxations with a learned potential, and not DFT, 2 runs (177 atoms): 8 s each on one shared H100.", "r²SCAN relaxation and single point, in our DFT code, 4 runs (177 atoms): 171 to 343 s each on 8 vCPUs (AMD EPYC).", "single points in HSE06, DD-PBE0, HISS, with the search for lower states, in our DFT code, 3 runs (177 atoms): 54 to 110 s each on one H100.", "HSE06 relaxation and single point, in our DFT code, 3 runs (177 atoms): 25 to 56 s each on one H100.", "r²SCAN force constants by finite differences, in our DFT code, 3 runs (177 atoms): 196 to 365 s each on 8 vCPUs (AMD EPYC).", "the molecule N₂ in each method, with its modes, in our DFT code (2 atoms): 176 s on 8 vCPUs (AMD EPYC 9755).", "the molecule O₂ in each method, in our DFT code (2 atoms): 82 s on one H200.", "rough r²SCAN relaxations of a search, in our DFT code (177 atoms): 65 s on 8 vCPUs (AMD EPYC).", "single points in HSE06, DD-PBE0, HISS, with the search for lower states, in our DFT code (177 atoms): 40 s on one H200.", "HSE06 relaxation and single point, in our DFT code (177 atoms): 21 s on one H200.", "single points in r²SCAN, HSE06, DD-PBE0, HISS, with the search for lower states, in our DFT code (177 atoms): 129 s on one H200.", "single points in HSE06, with the search for lower states, in our DFT code (177 atoms): 39 s on one H200."]}